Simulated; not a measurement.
{"formula": "Fr2MnF6", "space_group": "Fm-3m", "property": "magnetic ground state among collinear orders", "method": {"name": "r²SCAN+U (U = 1.7 eV on Mn)", "program": "dft", "known_error": "On oxides and halides with a U in our tests, it told rightly whether a magnet has a net moment or is an antiferromagnet in 158 of 184, missed measured ordered moments by 0.3 μB on average, and gave an order to 10 of 11 that really have none."}, "notes": ["The moments are spins alone, and a site's is that within a sphere whose radius is about 0.4 of its atom's shortest bond.", "The values with spin–orbit coupling rest on a further run, with no atom moved and the spins started along c. All the others leave it out.", "Nearly all the compounds of Fr from which the hull is built are copies of like elements' compounds, so a missing competing phase is likelier than usual.", "In our tests on five chlorides and bromides, the gap in r²SCAN with a U was up to 1.5 eV too narrow. We have tested no fluoride, whose gap may be several eV too narrow.", "With spin–orbit coupling a gap in r²SCAN+U is usually too narrow, so it needn't be nearer the real one than the gap without."], "caution": "Some of these results are doubtful; see the notes after them.", "structure": {"cell": {"a": 9.151}, "sites": [["Fr", "8c", 0.25, 0.25, 0.25], ["Mn", "4a", 0, 0, 0], ["F", "24e", 0.1985, 0, 0]], "relaxed_in": "r²SCAN+U (U = 1.7 eV on Mn)", "starting_structure": "a guess, made by putting other elements into another crystal's structure, with its cell estimated from like compounds, by learned potentials and a fit to DFT's volumes"}, "values": {"magnetic_order": "ferromagnetic", "kind_of_order_is_decided_in_this_method": false, "net_moment_μB_per_formula_unit": 3.0, "magnetisation_T": 0.18, "site_moments_μB": {"Mn": 2.5}, "with_spin_orbit": {"sizes_of_spin_moments_μB": {"Mn": 2.5}, "net_spin_moment_μB_per_formula_unit": 3.0}, "without_it_on_the_same_k_points": {"sizes_of_spin_moments_μB": {"Mn": 2.5}, "net_spin_moment_μB_per_formula_unit": 3.0}, "list_of_orders": [{"order": "spins opposed in half of the Mn–Mn pairs at 6.47 Å", "energy_meV_per_magnetic_atom": -0.1}, {"order": "spins opposed in 2/3 of the Mn–Mn pairs at 6.47 Å", "energy_meV_per_magnetic_atom": -0.1}, {"order": "parallel spins", "energy_meV_per_magnetic_atom": 0}, {"order": "no moments", "energy_meV_per_magnetic_atom": 3933}]}, "ground_state": {"method": "r²SCAN+U", "program": "dft", "energy_above_hull_meV_per_atom": 0}, "notes_on_the_results": {"notes": ["By their coarse meshes of k-points, the list's energies can be several meV off.", "The lowest orders that were compared lie within 1 meV per magnetic atom of each other, so in this method the crystal would order only below about 10 K, if at all, unless other pairs of spins couple more strongly.", "The magnetic order is undecided, since the lowest states are too close to rank with confidence. One of them has opposed spins and no net moment, and the values are for another.", "No state is clearly lower than this one, of those found from four collinear starts. The list's distances and energies, per Mn, are from rougher runs with fewer k-points, on the structure relaxed from parallel spins. With the full k-points, and relaxed only where that promised a gain, the best other state lies 0.1 meV per Mn lower. That is so slight that parallel spins are shown by convention. The gap depends on the order: in r²SCAN+U and on the same k-points, another state, with opposed spins and no net moment, has a gap that is 0.12 eV wider. In the list, the state at +3933 is a metal."]}}